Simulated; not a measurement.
{"formula": "Rb2TiF6", "space_group": "P6_3mc", "property": "dielectric response", "method": {"name": "r²SCAN perturbation theory, at 0 K", "program": "dft", "known_error": "In our tests against measurements, in r²SCAN, electronic permittivities under 5, in transition metals' compounds, were typically 10% off (4 crystals), and static ones under 20 were 4% off (85, mostly measured at room temperature)."}, "notes": ["The indices and the reflectance, at normal incidence, hold well below the gap and above the vibrations, and the polarisability is by Clausius and Mossotti's relation. A single permittivity is a mean over directions, and the single index and the reflectance follow from the mean electronic permittivity. The principal indices are listed lowest first, and the birefringence is their spread.", "Tensors have x along a and y in the plane of a and b, and a Born tensor is that of the atom at its site's listed position, with a row for each direction of the field. An element's sites are numbered in the structure's order.", "The listed frequencies are harmonic, at Γ and transverse, with each degenerate set given once. Stability away from Γ wasn't calculated.", "The static permittivity is for a cell that keeps its shape, so it leaves out any part from a piezoelectric strain.", "The remaining notes are on the crystal's structure and ground state.", "The gap of a halide in r²SCAN is typically 25 to 35% too narrow, by our tests."], "structure": {"cell": {"a": 5.999, "c": 9.617}, "sites": [["Rb", "2a", 0, 0, 0], ["Rb", "2b", "1/3", "2/3", 0.2256], ["Ti", "2b", "1/3", "2/3", 0.8399], ["F", "6c", 0.1818, 0.8182, 0.7347], ["F", "6c", 0.4787, 0.5213, 0.9556]], "relaxed_in": "r²SCAN", "starting_structure": "a calculated one from the Materials Cloud three-dimensional crystals database, as copied in the data set Massive Atomic Diversity"}, "values": {"static_permittivity": 6.58, "electronic_permittivity": 2.2, "ionic_permittivity": 4.38, "refractive_index": 1.48, "principal_refractive_indices": [1.473, 1.489, 1.489], "birefringence": 0.016, "reflectance_below_the_gap": 0.038, "electronic_polarisability_Å3_per_formula_unit": 10.2, "static_permittivity_tensor": [[6.68, 0, 0], [0, 6.68, 0], [0, 0, 6.37]], "electronic_permittivity_tensor": [[2.22, 0, 0], [0, 2.22, 0], [0, 0, 2.17]], "born_charges_e": [{"site": "Rb1", "mean": 1.29, "tensor": [[1.31, 0, 0], [0, 1.31, 0], [0, 0, 1.24]]}, {"site": "Rb2", "mean": 1.23, "tensor": [[1.22, 0, 0], [0, 1.22, 0], [0, 0, 1.23]]}, {"site": "Ti", "mean": 4.18, "tensor": [[4.27, 0, 0], [0, 4.27, 0], [0, 0, 4.01]]}, {"site": "F1", "mean": -1.13, "tensor": [[-1.37, 0.33, -0.51], [0.33, -0.99, 0.29], [-0.5, 0.29, -1.04]]}, {"site": "F2", "mean": -1.1, "tensor": [[-1.25, 0.29, -0.41], [0.29, -0.92, 0.23], [-0.37, 0.21, -1.12]]}], "infrared_active_frequencies_cm-1": [74, 78, 85, 98, 105, 156, 263, 281, 290, 294, 474, 559, 560, 597], "permittivity_that_each_adds": [0.31, 0.59, 0.07, 0.74, 1.59, 0.01, 0.07, 0.11, 0.09, 0.05, 0.0, 0.51, 0.23, 0.0], "other_optical_frequencies_cm-1": [49, 63, 70, 74, 80, 82, 93, 98, 102, 163, 167, 171, 265, 277, 292, 310, 467, 573, 597, 643], "highest_polar_longitudinal_frequency_cm-1": 655}, "ground_state": {"method": "r²SCAN", "program": "dft", "energy_above_hull_meV_per_atom": 8, "magnetic_order": "none"}, "notes_on_the_results": {"notes": ["Of the 4.38 that the ions add to the mean permittivity, 1.59 comes from the vibration at 105 cm⁻¹ (kinetic energy 50% Rb, 39% F and 11% Ti), 0.74 from that at 98 cm⁻¹ (58% Rb, 31% F and 11% Ti) and 0.59 from that at 78 cm⁻¹ (70% F and 29% Rb). The lowest vibration that adds 0.1 or more is at 74 cm⁻¹ (91% Rb), and adds 0.31. The polar vibrations' mean frequency, weighted by what each adds and taken over inverse squares, is 106 cm⁻¹.", "The lowest optical vibration's kinetic energy is 45% Rb, 39% F and 16% Ti, and the highest one's 55% F and 45% Ti.", "The remaining notes are on the crystal's structure and ground state.", "The crystal lies 8 meV per atom above another structure of this formula, one built by analogy with a form of Rb₂HfF₆, in space group P-3m1."]}, "run_times": {"this_property": ["r²SCAN DFPT Γ-point phonons, permittivity and Born charges with their ground state (18 atoms, 48 k-points, further k-points of its own for the field's response): 30 s on 16 vCPUs (AMD EPYC)."]}}